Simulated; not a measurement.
{"title": "PCl₃(g) → PCl₂* + Cl*, at two bonded surface atoms (bare Si and bare Si) on otherwise H-covered Si(110)", "sort": "dissociative adsorption", "process": "epitaxy on Si from the vapour, or its doping, pretreatment or contamination", "equation": "PCl₃(g) → PCl₂* + Cl*", "surface": "H-covered Si(110): unreconstructed. Each dangling bond bears H, except at the reacting site. The site is two bonded surface atoms (Si and Si), which are bare. What it costs to uncover a site isn't counted. In the equation, * marks a group on the surface.", "molecules": ["phosphorus trichloride"], "series": [{"series": "dissociative adsorption, as the reaction changes (crystal: Si; face: (110); cover of the other sites: H; at two bonded surface atoms (bare Si and bare Si))", "what_changes": "the reaction", "here": "PCl₃(g) → PCl₂* + Cl*"}, {"series": "dissociative adsorption, as the face changes (reaction: PCl₃(g) → PCl₂* + Cl*; crystal: Si; cover of the other sites: H)", "what_changes": "the face", "here": "(110), at two bonded surface atoms (bare Si and bare Si)"}, {"series": "dissociative adsorption, as the crystal changes (reaction: PCl₃(g) → PCl₂* + Cl*; face: (110); cover of the other sites: H; site: two bonded surface atoms)", "what_changes": "the crystal", "here": "Si, at two bonded surface atoms (bare Si and bare Si)"}], "method": {"slab": "The slab has 5 atomic layers, and was built at the bulk's r²SCAN+rVV10 lattice constants. Its lowest layer is held, as is the underside's ending of H. The top's reconstruction and cover were chosen, and weren't tested against others. For this record DFT relaxed all but the 24 held atoms of the slab's 82 (Si₆₀H₂₂), in a periodic cell of 11.53 by 10.87 Å at 90° (1.25 nm²) that is 27.5 Å high.", "dft": "Plane-wave PAW DFT in our DFT code, with a cutoff of 510 eV (around which the plane waves fade out), a 2×2 mesh of k-points shifted from Γ by 0.5 and 0.5 of a step, Gaussian smearing of 0.02 eV and a dipole correction. Each gas is one molecule in a box, at the same cutoff. Structures were converged on r²SCAN+rVV10's own forces, to 0.03 eV/Å unless a doubt says otherwise, by our optimiser, in which a learned potential only chooses the next point. Each energy is then a single point with a search for lower electronic states, magnetic ones included. The values in HSE06-D3(BJ), rev-vdW-DF2 and RPBE are such single points on r²SCAN+rVV10's structures, and not those methods' own minima or saddles. RPBE has no dispersion term, so can put a state that dispersion binds, as it does a large adsorbed molecule, far too high.", "search": "Paths were searched with the potential PET-MAD (PET-MAD-S 1.6, learned from r²SCAN without spin), with D3(BJ) added. From 2 choices of reacting atoms it relaxed 112 poses with the bonds half made, tried to climb from 16 of them to saddles, and drove the bonds from 10 other starts, and found 11 paths, repeats included. 4 of the lowest paths were then tried in DFT. The record gives one that runs downhill from the gas if there is one, and otherwise the lowest, preferring those without side reactions. A lower path, or another reaction altogether, may exist. Any barrier between the gas and the path's start wasn't searched for in DFT.", "clusters": "A value “on a cluster” is the slab's in HSE06-D3(BJ), plus the named method's less HSE06-D3(BJ)'s on H12Cl3PSi6, which is cut from each structure around the reacting atoms, with H on its 10 cut bonds. A gas is its own cluster. Those runs are our DFT code's, all-electron and scalar-relativistic, with the functionals in x2c-TZVPPall with added diffuse functions, and with no counterpoise correction. CCSD(T) is on restricted Hartree–Fock orbitals, with a frozen core and frozen natural orbitals, in x2c-TZVPPall, and MP2 adds the step to x2c-QZVPPall with diffuse functions, without extrapolating. Whatever the cluster leaves out, such as most of a molecule's binding by dispersion, stays the hybrid's. As a test of the cut, the change from r²SCAN+rVV10 to HSE06-D3(BJ) in the reaction energy differs by 0.06 eV between cluster and slab, or 2% of that value.", "zero_point_terms": "They are harmonic, from the vibrations of 12 atoms at and around the reacting bonds, with all the others held. Each is for r²SCAN+rVV10's own states, and needn't suit a method whose value is between others.", "warnings": "The optimiser's points go through the program's interface for dynamics, which can warn of a trajectory's energy whenever the search jumps to an unrelated structure. A real change of electronic state at a given structure shows against its single point, and is then listed as a doubt."}, "known_errors": ["This sort of step missed our check against measurements. Against 3 measured activation energies of hydrides' and HCl's sticking on Si(001) and Ge(001), with zero-point terms added and the lowest of our mechanisms for each, r²SCAN+rVV10 was off by 0.33 eV on average (98% of their mean size), and too low in each. On the same structures the error was 0.26 eV (77%) in HSE06-D3(BJ), 0.21 eV (62%) in rev-vdW-DF2, 0.19 eV (57%) in RPBE. An apparent activation energy of sticking is only a rough measure of the saddle's energy from the gas.", "In 94 random steps of this kind, a second search with two to four times the tries found a path more than 0.1 eV lower, or one with no barrier, in 6, where barriers averaged 1.0 eV. Six slower ones hadn't ended, and neither search can find a mechanism that wasn't among its routes.", "On our structures, mostly of non-metals, VASP's single points repeated 133 of r²SCAN+rVV10's barriers to 0.008 eV on average (1% of their mean size), and 159 reaction energies to 0.012 eV (1%). A finer k-mesh moved such values by under 0.01 eV on average (under 1%), and by 0.17 eV at most.", "Energies are electronic ones, extrapolated to no smearing, with no zero-point, thermal or entropy terms and no spin–orbit coupling. They hold for this slab and coverage, and the slab's size wasn't varied for this case."], "reacting_bonds": {"site_and_mechanism": "PCl₂ goes to a surface Si atom and Cl to the other", "bonds_to_form": ["P83–Si2", "Cl84–Si5"], "bonds_to_break": ["P83–Cl84"]}, "outcome": "No barrier was found along this path. DFT followed it downhill to the reacted state. It starts 0.30 eV below the reactants apart, with the gas's nearest atom 3.3 Å from one of the surface's. The gas can also stay whole, as the adsorbed complex, and the barrier from that is unknown.", "values": [{"quantity": "barrier from the path's start to its end", "definition": "No saddle was found, in r²SCAN+rVV10. The other methods didn't test that.", "eV": {"r²SCAN+rVV10": 0.0}}, {"quantity": "adsorption energy", "definition": "The energy of the adsorbed complex less that of the reactants apart. It's negative where the gas binds, before it reacts. Only places near the reacting sites were searched.", "eV": {"r²SCAN+rVV10": -0.67, "CCSD(T) on a cluster": -0.63, "HSE06-D3(BJ)": -0.84, "rev-vdW-DF2": -0.53, "RPBE": 0.31, "ωB97M-V on a cluster": -0.63}, "agreement": "The slab's 3 methods with dispersion agree on the sign, and span 0.31 eV, or 46% of r²SCAN+rVV10's value. RPBE, without dispersion, has the opposite sign to r²SCAN+rVV10.", "zero_point_term_to_add_eV": {"r²SCAN+rVV10": 0.05}}, {"quantity": "reaction energy", "definition": "The energy of the path's end less that of the reactants apart. It's negative where the step releases energy. The product is the minimum in which this path ends, and may not be the lowest.", "eV": {"r²SCAN+rVV10": -3.08, "CCSD(T) on a cluster": -3.24, "HSE06-D3(BJ)": -3.25, "rev-vdW-DF2": -2.82, "RPBE": -1.84, "ωB97M-V on a cluster": -3.21}, "agreement": "The slab's 3 methods with dispersion agree on the sign, and span 0.43 eV, or 14% of r²SCAN+rVV10's value. RPBE, without dispersion, has the same sign as r²SCAN+rVV10.", "zero_point_term_to_add_eV": {"r²SCAN+rVV10": 0.05}}], "states": {"about": "All of these are r²SCAN+rVV10's, unless a key names another method. An atom's number is its place in the cell, and a bonded neighbour is any atom within about 1.3 times the sum of the covalent radii, which at a saddle can be a mere contact. Energies count from the surface before the step, with any arriving gas far away. Stiff vibrations are the harmonic ones above 1300 cm⁻¹, of the atoms around the reacting bonds alone. Bader's charges are left out where their basins were doubtful, and on a slab with covalent bonds between like atoms, where their signs can mislead. Löwdin's are on another scale, and are too positive by the electrons that their orbitals miss, as their mean shows. A slab's gap and edges are those of the whole thin slab at its k-points, surface states and underside included, so they aren't the material's own. Those points omit Γ, so they can overstate even the slab's gap, and serve only to compare states. Where a molecule has no bound empty level, its LUMO is a state of its box. The dipole is the whole cell's, and is positive where its positive end is on top.", "in_order": [{"state": "the surface before the step", "is": "a minimum", "stiff_vibrations_per_cm": [2136, 2160], "bonded_neighbours_Å": {"Si2": "Si5 2.28, Si4 2.37, Si14 2.41", "Si5": "Si2 2.28, Si17 2.32, Si3 2.34"}, "loewdin_charges_e": {"Si2": -0.14, "Si5": 0.22, "mean of all atoms": 0.04}, "gap_eV": {"r²SCAN+rVV10": 1.0, "HSE06-D3(BJ)": 1.41}, "band_edges_from_the_vacuum_eV": {"r²SCAN+rVV10": {"highest_filled": -5.14, "lowest_empty": -4.15}, "HSE06-D3(BJ)": {"highest_filled": -5.35, "lowest_empty": -3.94}}, "dipole_e_Å": -0.07}, {"state": "the arriving gas", "is": "a molecule of PCl₃", "lengths_Å": {"P83–Cl84": 2.06}, "bonded_neighbours_Å": {"P83": "Cl84 2.06, Cl85 2.06, Cl86 2.06", "Cl84": "P83 2.06"}, "loewdin_charges_e": {"P83": 0.76, "Cl84": -0.16, "mean of all atoms": 0.07}, "homo_lumo_gap_eV": {"r²SCAN+rVV10": 5.21, "HSE06-D3(BJ)": 6.04}}, {"state": "the adsorbed complex", "is": "a minimum off the path, the lowest that was found with the gas whole, which may lie at another site", "energy_eV": -0.67, "lengths_Å": {"P83–Cl84": 2.01, "P83–Si5": 2.38, "P83–Si2": 3.31}, "stiff_vibrations_per_cm": [2141, 2173], "bonded_neighbours_Å": {"Si2": "Si5 2.34, Si14 2.37, Si4 2.37", "Si5": "Si2 2.34, Si3 2.37, Si17 2.39, P83 2.38", "P83": "Cl84 2.01, Cl85 2.02, Cl86 2.04, Si5 2.38", "Cl84": "P83 2.01"}, "loewdin_charges_e": {"Si2": -0.23, "Si5": 0.13, "P83": 0.94, "Cl84": -0.09, "mean of all atoms": 0.04}, "gap_eV": {"r²SCAN+rVV10": 1.35, "HSE06-D3(BJ)": 1.81}, "dipole_e_Å": 0.24, "other_bonds_since_the_reactants": "Si5–P83 formed"}, {"state": "the path's start", "is": "no minimum, but the point from which DFT's free relaxation began, as the potential's search placed it", "energy_eV": -0.3, "lengths_Å": {"P83–Si2": 4.06, "Cl84–Si5": 3.81, "P83–Cl84": 2.07}}, {"state": "the path's end", "is": "a minimum", "energy_eV": -3.08, "lengths_Å": {"P83–Si2": 2.36, "Cl84–Si5": 2.09, "P83–Cl84": 4.43}, "stiff_vibrations_per_cm": [2169, 2180], "bonded_neighbours_Å": {"Si2": "Si5 2.35, Si4 2.35, Si14 2.37, P83 2.36", "Si5": "Cl84 2.09, Si3 2.35, Si2 2.35, Si17 2.36", "P83": "Cl85 2.07, Cl86 2.07, Si2 2.36", "Cl84": "Si5 2.09"}, "loewdin_charges_e": {"Si2": 0.07, "Si5": 0.37, "P83": 0.45, "Cl84": -0.23, "mean of all atoms": 0.04}, "gap_eV": {"r²SCAN+rVV10": 2.03, "HSE06-D3(BJ)": 2.47}, "dipole_e_Å": -0.26}]}, "structures": {"about": "Positions in Å of the reacting groups and the atoms that hold them, with the vacuum along +z. The slab is periodic in its plane, so two bonded atoms may be printed a cell apart. The minima and saddles are r²SCAN+rVV10's.", "the path's start": "Si2 3.76 1.17 15.21; Si3 7.64 1.34 14.83; Si4 1.95 2.68 14.87; Si5 5.56 2.36 14.48; Si14 3.89 0.06 13.07; Si17 5.74 4.12 12.97; P83 4.57 2.61 18.92; Cl84 5.97 3.81 17.97; Cl85 5.75 1.02 19.47; Cl86 4.40 3.59 20.72", "the path's end": "Si2 3.84 1.36 14.92; Si3 7.72 1.35 14.87; Si4 1.91 2.71 14.91; Si5 5.78 2.67 14.87; Si14 3.85 -0.01 12.99; Si17 5.76 4.07 12.98; P83 3.81 -0.06 16.81; Cl84 5.78 3.90 16.56; Cl85 5.46 0.60 17.85; Cl86 2.29 0.85 17.89"}, "run_times": ["relaxations with the learned potential PET-MAD and D3(BJ) (82 atoms): 29 s on 8 vCPUs (AMD EPYC).", "search for the step's paths with the learned potential PET-MAD and D3(BJ) (86 atoms): 2,400 s on 16 vCPUs (AMD EPYC).", "r²SCAN+rVV10 relaxation in our DFT code, with the learned potential PET-MAD choosing the steps, 4 runs (82 to 86 atoms): 39 to 345 s each on 16 vCPUs (AMD EPYC, Intel Xeon).", "r²SCAN+rVV10 single point in our DFT code, with a search for lower electronic states, 6 runs (82 to 86 atoms): 81 to 187 s each on 16 vCPUs (AMD EPYC).", "r²SCAN+rVV10 relaxation of a molecule in our DFT code, with the learned potential PET-MAD choosing the steps (4 atoms): 27 s on 8 vCPUs (AMD EPYC).", "r²SCAN+rVV10 single point of a molecule in our DFT code, with a search for lower electronic states (4 atoms): 20 s on 8 vCPUs (AMD EPYC).", "r²SCAN+rVV10 search for saddles and their ends in our DFT code, with the learned potential PET-MAD choosing the steps (86 atoms): 2,863 s on 16 vCPUs (AMD EPYC).", "rev-vdW-DF2 single point of a molecule in our DFT code, with a search for lower electronic states (4 atoms): 22 s on 8 vCPUs (AMD EPYC).", "RPBE single point of a molecule in our DFT code, with a search for lower electronic states (4 atoms): 11 s on 8 vCPUs (AMD EPYC).", "HSE06-D3(BJ) single point of a molecule in our DFT code, with a search for lower electronic states (4 atoms): 25 s on 8 vCPUs (AMD EPYC).", "rev-vdW-DF2 single point in our DFT code, with a search for lower electronic states (82 atoms): 45 s on 16 vCPUs (AMD EPYC).", "RPBE single point in our DFT code, with a search for lower electronic states (82 atoms): 38 s on 16 vCPUs (AMD EPYC).", "HSE06-D3(BJ) single point in our DFT code, with a search for lower electronic states (82 atoms): 13 s on one H200.", "rev-vdW-DF2 single points on 2 structures in our DFT code, with a search for lower electronic states (86 atoms): 168 s on 16 vCPUs (AMD EPYC).", "RPBE single points on 2 structures in our DFT code, with a search for lower electronic states (86 atoms): 81 s on 16 vCPUs (AMD EPYC).", "HSE06-D3(BJ) single points on 2 structures in our DFT code, with a search for lower electronic states (86 atoms): 29 s on one H200.", "r²SCAN+rVV10 force constants by finite differences in our DFT code, 3 runs (82 to 86 atoms): 237 to 791 s each on 16 vCPUs (AMD EPYC).", "r²SCAN+rVV10 force constants by finite differences in our DFT code (4 atoms): 93 s on 8 vCPUs (AMD EPYC).", "single points of a molecule or a capped cluster in HSE06-D3(BJ), ωB97M-V, r²SCAN+rVV10, in a triple-zeta basis, in our DFT code, 4 runs (4 to 22 atoms): 9 to 50 s each on 8 vCPUs (AMD EPYC).", "CCSD(T) of a molecule or a capped cluster in a triple-zeta basis, with MP2 in a quadruple-zeta one, in our DFT code (18 atoms): 57 s on 16 vCPUs (AMD EPYC).", "CCSD(T) of a molecule or a capped cluster in a triple-zeta basis, with MP2 in a quadruple-zeta one, in our DFT code (4 atoms): 18 s on 8 vCPUs (AMD EPYC).", "CCSD(T) of a molecule or a capped cluster in a triple-zeta basis, with MP2 in a quadruple-zeta one, in our DFT code, 2 runs (22 atoms): 58 to 100 s each on 32 vCPUs (AMD EPYC)."]}